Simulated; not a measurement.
{"material": "amorphous SiO₂/largely crystalline HfO₂ with an oxide layer of 50% Na and 50% Tc, at 10.9×10¹⁴ cations/cm²", "family": "thinner and thicker dipole layers between amorphous silica and largely crystalline hafnia", "design": {"dopant": "Na", "codopant": "Tc", "share": 50, "cations": 12}, "added_cations_1e14_per_cm2": {"Na": 5.44, "Tc": 5.44}, "method": "Learned potentials made this structure. NEP89 quenched the two films, and PET-MAD relaxed them, and then, with every mass set to 25 u, melted the middle of the stack at 5000 K, held it at 3200 K for 4.5 ps, cooled it to 1400 K in 9 ps and then to 100 K, and relaxed it. r²SCAN at 500 eV (PAW, Γ point, dipole correction) then relaxed it for up to 12 steps, towards 0.12 eV/Å. Atoms tagged 0 stayed where the potentials put them, and those tagged 2 moved as one body. The undoped stacks' and crystalline oxides' values were calculated beforehand in the DFT code, with the same PAW files. A threshold shift is the vacuum step of a blank, which is the same stack with a layer of HfO₂, less this stack's. In trials with Tc alone, at eight cations a cell, no chain of bonds joined the silica to the hafnia in 8 of 11 cells. The shift of such a cell is that of two separate faces with the oxide between them, and not of a bonded gate stack. The blank's layer has as many cations as this one. What HSE06 adds to the blank is taken from a blank with eight. No cell was tested for whether bonds still join the silica to the hafnia.", "check_against_measurements": "At this dose the method failed its check. With La, Al and Y, mean shifts from the blank were 0.37 V off, where predicting no shift gives 0.29, though the three came out in the measured order. From the stack with no layer, which wasn't the check's zero, they were 0.20 V off. The measured values were interpolated or scaled from other doses, and the other elements and quantities are unchecked at this one. No measured shift was compared for Na. No measured shift was compared for Tc.", "limits": "There is no silicon channel, gate metal or fixed charge, and the layer was put at the interface by hand. The potentials have no explicit long-range electrostatics. PET-MAD's energies favour large dipoles more than r²SCAN's do, so it probably exaggerates differences between layers. The slab's free faces can set its gap. The melt's height is fixed by an assumed volume for each oxide, which the added thickness mostly repeats.", "note": "This is one small glass. Its step scatters from glass to glass by 0.6 to 1.2 V, depending on the layer, so only the mean of many is a prediction. A state's shares are as the DFT code divides it among the atoms, and another division would give other shares.", "zero_of_the_shifts": "The blank only adds HfO₂ to HfO₂, which should shift nothing, yet its vacuum step lies 0.41 ± 0.05 V from that of the stack with no layer, for an unknown cause. So the zero of these shifts is unsure by about that much, and those from the blank were mostly more negative than the measured ones.", "r2SCAN": {"vacuum_step_hafnia_less_silica_eV": -0.32, "slab_gap_eV": 0.383, "highest_filled_state_shares": {"O": 0.39, "Si": 0.0, "Hf": 0.02, "Na": 0.01, "Tc": 0.59}, "lowest_empty_state_shares": {"O": 0.49, "Si": 0.0, "Hf": 0.02, "Na": 0.0, "Tc": 0.49}, "threshold_shift_V": -1.151, "largest_force_left_eV_per_angstrom": 1.796, "dopants": {"Na": {"effective_coordination_number": 4.99, "oxygen_bond_angstrom": 2.384, "share_of_its_oxygens_on_Si": 0.24, "share_of_its_oxygens_on_Hf": 0.34}, "Tc": {"effective_coordination_number": 4.05, "oxygen_bond_angstrom": 1.75, "share_of_its_oxygens_on_Si": 0.0, "share_of_its_oxygens_on_Hf": 0.42}}, "Si_O_Si_bridges": 46, "oxygens_on_one_Si": 4, "O_O_bonds": 1}, "structure_from_the_learned_potentials": {"cell_angstrom": [10.5, 10.5, 32.0], "elements": "O O O O O Si Si O Si Si Si O Si Si O O O Si O Si Si O O Si Si Si O O O O O Si O O O O O O O O Si O O O Si O O O O O O O O Si O O O Si Si O Si Si Si O Si O Si O O O O O Hf O O O Hf O Hf O O O O O O O Hf O O O Hf Hf O O O O Hf O O O O O O Hf Hf O Hf O Hf O O Hf O O Hf Hf O O Hf O Hf O Hf O Hf O Hf O O Hf O Hf O O Hf O O O O O O O Hf Hf Na O O O Na O O Tc Tc Na O Tc O O O O O O O O O Tc O Na Tc O O O Tc Na O O O O O Na", "tags": "101011000000111100101101001100010011001110100001010111001011010010110110211222221212112212212221212111111112222111222112211211122212121221211211111111111111111111111111111111111111", "positions_angstrom": [[10.234, 7.256, 10.609], [6.463, 9.793, 5.234], [5.734, 5.22, 12.476], [7.145, 3.904, 5.615], [4.93, 7.555, 11.177], [9.361, 0.744, 9.016], [5.062, 9.721, 6.072], [4.737, 3.018, 6.158], [2.286, 0.317, 6.152], [1.471, 7.931, 7.421], [6.609, 5.971, 8.508], [3.157, 4.156, 7.888], [2.078, 5.753, 13.326], [0.384, 5.778, 10.821], [1.381, 8.258, 9.005], [3.186, 4.604, 12.812], [5.326, 6.929, 8.133], [5.747, 4.28, 6.35], [2.66, 7.255, 12.98], [3.699, 2.698, 7.348], [0.449, 8.7, 10.249], [5.188, 2.773, 13.397], [3.79, 0.089, 5.516], [4.627, 4.009, 12.406], [8.681, 3.822, 6.183], [6.807, 9.943, 8.502], [9.96, 9.925, 9.789], [3.266, 9.83, 13.083], [4.597, 8.189, 5.963], [6.177, 4.528, 7.901], [0.676, 4.201, 8.527], [3.948, 2.247, 10.081], [8.748, 3.639, 7.803], [8.982, 10.395, 5.295], [0.676, 5.573, 12.416], [6.737, 5.816, 10.103], [1.889, 9.407, 6.864], [8.011, 6.479, 7.787], [9.758, 2.163, 9.715], [7.719, 0.716, 8.975], [2.124, 4.234, 9.154], [4.516, 2.015, 8.567], [4.219, 1.657, 13.474], [9.978, 0.842, 7.512], [9.97, 1.032, 5.896], [5.452, 10.163, 7.612], [8.366, 7.775, 5.472], [2.438, 2.868, 9.995], [2.732, 6.909, 7.169], [1.282, 9.113, 11.57], [0.962, 0.732, 5.288], [3.961, 0.867, 10.921], [4.745, 3.406, 10.901], [1.974, 8.776, 13.021], [9.45, 2.54, 5.536], [2.49, 1.681, 7.026], [7.124, 7.594, 12.028], [7.912, 9.303, 5.813], [6.089, 8.738, 11.355], [6.53, 9.146, 9.867], [9.066, 6.73, 6.527], [6.085, 6.416, 11.453], [4.341, 6.862, 6.824], [4.889, 5.607, 5.918], [4.31, 0.347, 12.419], [9.337, 5.275, 5.845], [9.762, 3.66, 9.092], [5.712, 10.011, 12.272], [0.046, 7.358, 6.857], [1.885, 5.517, 10.147], [9.678, 4.732, 10.364], [7.828, 9.237, 7.447], [9.543, 9.4, 25.226], [1.397, 9.062, 18.093], [3.295, 1.131, 17.99], [0.156, 0.65, 24.946], [6.874, 7.65, 26.316], [5.723, 2.4, 26.756], [4.283, 2.398, 25.236], [2.915, 9.391, 26.698], [9.206, 9.379, 23.108], [0.471, 5.9, 26.762], [1.395, 5.579, 22.212], [5.723, 5.903, 26.756], [6.78, 5.831, 22.86], [9.266, 2.34, 23.073], [6.875, 4.15, 26.322], [2.914, 5.895, 26.71], [6.307, 0.665, 21.175], [0.156, 4.148, 24.949], [9.54, 2.4, 25.228], [10.283, 5.987, 21.192], [2.878, 0.648, 24.751], [5.403, 4.148, 24.94], [2.914, 2.39, 26.715], [1.427, 2.414, 22.758], [9.542, 5.9, 25.224], [6.771, 2.392, 22.966], [0.471, 2.397, 26.766], [0.957, 7.749, 20.488], [10.26, 5.293, 19.046], [4.055, 9.722, 22.869], [5.382, 9.905, 19.058], [2.904, 2.771, 19.435], [5.337, 2.406, 21.514], [6.705, 9.373, 22.839], [10.455, 9.427, 21.472], [5.404, 7.646, 24.93], [4.286, 5.896, 25.235], [2.881, 7.636, 24.75], [8.162, 2.404, 26.694], [7.768, 7.639, 22.671], [2.297, 6.227, 18.734], [4.051, 5.684, 22.943], [1.623, 7.645, 26.335], [1.621, 4.145, 26.342], [8.131, 4.15, 24.737], [1.136, 8.897, 14.346], [5.349, 5.697, 21.421], [8.131, 0.654, 24.736], [6.872, 0.651, 26.319], [6.495, 4.07, 21.114], [2.524, 0.633, 22.542], [8.162, 9.401, 26.686], [2.622, 4.103, 22.636], [4.036, 2.417, 23.093], [7.808, 0.604, 22.683], [2.878, 4.138, 24.758], [0.472, 9.398, 26.763], [4.288, 9.396, 25.228], [0.411, 1.949, 14.543], [1.623, 0.646, 26.337], [1.352, 9.514, 22.818], [0.159, 7.651, 24.941], [7.946, 4.106, 22.669], [5.723, 9.4, 26.749], [8.163, 5.904, 26.688], [9.413, 3.946, 16.83], [8.133, 7.648, 24.734], [8.649, 3.468, 13.619], [3.622, 4.155, 18.129], [5.401, 0.65, 24.934], [10.394, 2.234, 21.336], [5.247, 9.442, 21.322], [1.998, 3.372, 15.392], [3.732, 7.791, 17.848], [8.097, 6.36, 15.078], [5.463, 2.282, 19.13], [0.016, 10.27, 15.705], [8.376, 1.047, 15.085], [3.646, 1.29, 20.791], [5.027, 0.864, 18.201], [10.28, 3.735, 18.248], [8.794, 5.612, 13.098], [5.213, 5.969, 19.27], [4.079, 5.914, 17.953], [9.123, 0.554, 21.149], [7.478, 6.759, 17.75], [9.254, 1.0, 12.478], [9.505, 2.506, 19.172], [9.367, 4.136, 21.231], [1.315, 3.393, 20.338], [9.084, 7.695, 21.142], [9.168, 8.521, 16.419], [1.337, 3.099, 17.73], [9.28, 1.898, 13.911], [6.351, 8.438, 15.83], [0.582, 7.205, 15.768], [2.317, 8.079, 19.116], [6.045, 7.599, 21.224], [5.776, 0.855, 16.709], [1.757, 5.53, 14.852], [7.746, 7.538, 16.274], [4.148, 8.053, 15.282], [3.47, 8.598, 20.398], [3.88, 3.98, 20.918], [4.688, 5.899, 16.37], [9.28, 5.946, 23.04], [1.106, 0.588, 20.89], [2.512, 7.601, 22.61]]}, "structure_after_r2SCAN": {"cell_angstrom": [10.5, 10.5, 32.0], "elements": "O O O O O Si Si O Si Si Si O Si Si O O O Si O Si Si O O Si Si Si O O O O O Si O O O O O O O O Si O O O Si O O O O O O O O Si O O O Si Si O Si Si Si O Si O Si O O O O O Hf O O O Hf O Hf O O O O O O O Hf O O O Hf Hf O O O O Hf O O O O O O Hf Hf O Hf O Hf O O Hf O O Hf Hf O O Hf O Hf O Hf O Hf O Hf O O Hf O Hf O O Hf O O O O O O O Hf Hf Na O O O Na O O Tc Tc Na O Tc O O O O O O O O O Tc O Na Tc O O O Tc Na O O O O O Na", "tags": "101011000000111100101101001100010011001110100001010111001011010010110110211222221212112212212221212111111112222111222112211211122212121221211211111111111111111111111111111111111111", "positions_angstrom": [[10.236, 7.259, 10.618], [6.463, 9.793, 5.234], [5.873, 5.199, 12.458], [7.145, 3.904, 5.615], [4.965, 7.547, 11.256], [9.346, 0.736, 9.004], [5.062, 9.721, 6.072], [4.737, 3.018, 6.158], [2.286, 0.317, 6.152], [1.471, 7.931, 7.421], [6.609, 5.971, 8.508], [3.157, 4.156, 7.888], [2.131, 5.742, 13.236], [0.372, 5.782, 10.813], [1.386, 8.223, 8.993], [3.27, 4.685, 12.638], [5.326, 6.929, 8.133], [5.747, 4.28, 6.35], [2.571, 7.299, 12.959], [3.699, 2.698, 7.348], [0.425, 8.691, 10.198], [5.098, 2.786, 13.438], [3.79, 0.089, 5.516], [4.722, 4.038, 12.366], [8.681, 3.822, 6.183], [6.807, 9.943, 8.502], [9.943, 9.877, 9.672], [3.185, 9.853, 13.073], [4.597, 8.189, 5.963], [6.177, 4.528, 7.901], [0.676, 4.201, 8.527], [3.963, 2.248, 10.086], [8.748, 3.639, 7.803], [8.982, 10.395, 5.295], [0.706, 5.494, 12.388], [6.768, 5.853, 10.096], [1.889, 9.407, 6.864], [8.011, 6.479, 7.787], [9.763, 2.15, 9.716], [7.71, 0.73, 8.95], [2.128, 4.256, 9.155], [4.516, 2.015, 8.567], [4.044, 1.756, 13.36], [9.978, 0.842, 7.512], [9.97, 1.032, 5.896], [5.452, 10.163, 7.612], [8.366, 7.775, 5.472], [2.472, 2.919, 10.023], [2.732, 6.909, 7.169], [1.316, 9.181, 11.437], [0.962, 0.732, 5.288], [3.911, 0.846, 10.884], [4.833, 3.355, 10.899], [1.864, 8.826, 12.931], [9.45, 2.54, 5.536], [2.49, 1.681, 7.026], [7.192, 7.677, 11.995], [7.912, 9.303, 5.813], [6.096, 8.776, 11.384], [6.478, 9.187, 9.874], [9.066, 6.73, 6.527], [6.187, 6.457, 11.481], [4.341, 6.862, 6.824], [4.889, 5.607, 5.918], [4.236, 0.36, 12.4], [9.337, 5.275, 5.845], [9.763, 3.651, 9.093], [5.651, 10.044, 12.29], [0.046, 7.358, 6.857], [1.869, 5.56, 10.107], [9.679, 4.718, 10.364], [7.828, 9.237, 7.447], [8.694, 9.091, 23.843], [0.951, 8.744, 17.065], [2.574, 0.922, 16.516], [-0.693, 0.341, 23.563], [6.026, 7.341, 24.934], [4.874, 2.091, 25.373], [3.435, 2.089, 23.853], [2.066, 9.082, 25.315], [8.377, 9.069, 21.71], [-0.378, 5.591, 25.379], [0.532, 5.193, 20.83], [4.875, 5.594, 25.373], [5.928, 5.533, 21.489], [8.421, 2.035, 21.692], [6.026, 3.842, 24.939], [2.065, 5.586, 25.327], [5.425, 0.309, 19.837], [-0.692, 3.839, 23.566], [8.691, 2.091, 23.846], [9.463, 5.668, 19.785], [2.029, 0.339, 23.368], [4.554, 3.839, 23.557], [2.066, 2.082, 25.332], [0.599, 2.149, 21.286], [8.693, 5.591, 23.842], [5.928, 2.075, 21.568], [-0.378, 2.088, 25.383], [0.228, 7.43, 19.258], [9.48, 4.981, 17.629], [3.204, 9.446, 21.456], [4.312, 9.516, 17.811], [2.009, 2.501, 18.054], [4.497, 2.093, 20.123], [5.87, 9.021, 21.508], [9.648, 9.118, 20.078], [4.556, 7.337, 23.548], [3.437, 5.587, 23.852], [2.032, 7.327, 23.367], [7.313, 2.095, 25.311], [6.993, 7.303, 21.271], [1.556, 5.811, 17.453], [3.226, 5.374, 21.576], [0.774, 7.336, 24.952], [0.773, 3.836, 24.959], [7.282, 3.841, 23.354], [0.868, 8.953, 14.126], [4.492, 5.479, 20.009], [7.282, 0.345, 23.354], [6.023, 0.342, 24.936], [5.584, 3.783, 19.76], [1.682, 0.353, 21.132], [7.313, 9.092, 25.304], [1.829, 3.823, 21.301], [3.194, 2.089, 21.695], [6.959, 0.277, 21.298], [2.03, 3.829, 23.375], [-0.377, 9.089, 25.38], [3.439, 9.087, 23.845], [0.287, 1.702, 13.394], [0.775, 0.337, 24.954], [0.515, 9.26, 21.446], [-0.69, 7.342, 23.558], [7.065, 3.814, 21.278], [4.874, 9.091, 25.366], [7.314, 5.595, 25.306], [8.754, 3.656, 15.408], [7.284, 7.339, 23.351], [8.202, 2.641, 12.675], [2.883, 3.703, 16.61], [4.552, 0.341, 23.551], [9.514, 1.938, 19.954], [4.462, 9.02, 20.013], [2.08, 2.849, 14.559], [3.076, 7.355, 16.538], [8.59, 6.42, 14.671], [4.893, 1.836, 17.713], [-0.039, 10.259, 15.696], [8.546, 0.669, 14.706], [2.788, 1.028, 19.31], [4.234, 0.478, 16.889], [9.504, 3.389, 16.893], [8.96, 4.714, 13.212], [4.373, 5.445, 17.877], [3.386, 5.479, 16.426], [8.271, 0.258, 19.76], [7.012, 6.506, 17.027], [8.874, 0.031, 12.014], [8.566, 2.229, 17.733], [8.479, 3.831, 19.832], [0.318, 3.087, 18.778], [8.312, 7.383, 19.738], [8.812, 8.592, 16.391], [0.497, 2.577, 16.358], [9.106, 1.261, 13.18], [6.367, 8.174, 14.923], [0.265, 7.113, 15.296], [1.724, 7.537, 17.951], [5.45, 7.263, 19.784], [5.043, 0.17, 15.446], [1.815, 5.368, 14.751], [7.672, 7.44, 15.762], [4.16, 8.146, 14.672], [2.934, 7.59, 19.35], [2.963, 3.656, 19.505], [4.298, 5.631, 15.047], [8.447, 5.637, 21.644], [0.262, 0.298, 19.478], [1.605, 7.266, 21.259]]}, "run_times": ["melt and quench of 2 cells with the learned potential PET-MAD, 64 runs (180 atoms): 3,535 to 6,091 s each on 4 vCPUs (AMD EPYC).", "r²SCAN relaxation, 128 runs (180 atoms): 208 to 1,401 s each on 16 vCPUs (AMD EPYC, Intel Xeon).", "HSE06 single point (180 atoms): 2,008 s on 16 vCPUs (AMD EPYC)."]}